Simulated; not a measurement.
{"formula": "MnGeO3", "space_group": "Pbca", "property": "relaxed structure and ground state", "method": {"name": "revPBE+D3", "program": "dft", "in_general": "The crystal is relaxed with density functional theory in a plane-wave PAW code, using revPBE+D3, with spin. That is revPBE, a GGA functional, with the D3(BJ) correction for dispersion forces. DFT starts from a learned potential's guess (PET-MAD or PET-OMat) where that lies near the starting structure, and from the starting structure too where the guess goes far. A few collinear magnetic orders are tried wherever a moment survives, and the relaxation keeps the starting symmetry unless such an order lowers it. All this is at 0 K, for perfectly ordered crystals, without zero-point energy, spin–orbit coupling or a Hubbard U."}, "caution": "Some of these results are doubtful; see the notes after them.", "structure": {"cell": {"a": 5.481, "b": 19.412, "c": 9.242}, "sites": [["Mn", "8c", 0.1397, 0.1232, 0.1514], ["Mn", "8c", 0.1518, 0.1228, 0.5146], ["Ge", "8c", 0.0346, 0.7295, 0.6566], ["Ge", "8c", 0.2025, 0.0277, 0.8367], ["O", "8c", 0.0242, 0.68, 0.1617], ["O", "8c", 0.0464, 0.6914, 0.4852], ["O", "8c", 0.1147, 0.5556, 0.6814], ["O", "8c", 0.1723, 0.5691, 0.9866], ["O", "8c", 0.1828, 0.1918, 0.7229], ["O", "8c", 0.1963, 0.5633, 0.3379]], "relaxed_in": "revPBE+D3", "starting_structure": "a calculated one from the Materials Project", "before_relaxation": {"space_group": "Pbca", "cell": {"a": 5.474, "b": 19.251, "c": 9.21}, "sites": [["Mn", "8c", 0.1404, 0.1235, 0.1537], ["Mn", "8c", 0.1486, 0.1225, 0.5171], ["Ge", "8c", 0.0368, 0.7293, 0.6567], ["Ge", "8c", 0.1989, 0.0273, 0.8374], ["O", "8c", 0.0247, 0.6803, 0.16], ["O", "8c", 0.0458, 0.6894, 0.4887], ["O", "8c", 0.1146, 0.555, 0.6852], ["O", "8c", 0.1773, 0.5692, 0.9854], ["O", "8c", 0.1793, 0.1936, 0.7212], ["O", "8c", 0.1948, 0.5635, 0.3398]]}}, "values": {"volume_Å3_per_atom": 12.29, "density_g_per_cm3": 4.74, "formation_energy_eV_per_atom": -1.567, "band_gap_eV": 0.41, "least_direct_gap_eV": 0.45, "magnetic_order": "antiferromagnetic", "net_spin_moment_μB_per_formula_unit": 0.0, "largest_atomic_spin_moment_μB": 4.05}, "notes_on_the_results": {"notes": ["Relaxed MnGeO₃: space group Pbca, 80 atoms in the primitive cell, 12.29 Å³ per atom, 4.74 g/cm³", "Neighbours: Mn1 has 6 O at 2.09 to 2.26 Å [MnO₆ octahedron, angles 80 to 100°]. Mn2 has 6 O at 2.06 to 2.39 Å [MnO₆ octahedron, uneven bonds, angles 72 to 111°]. Ge1 and Ge2 have 4 O at 1.74 to 1.83 Å [GeO₄ tetrahedron, angles 96 to 118°]. O1 and O6 have 1 Ge at 1.76 to 1.77 Å and 3 Mn at 2.15 to 2.26 Å. O2 and O4 have 1 Ge at 1.74 to 1.75 Å and 2 Mn at 2.06 to 2.14 Å. O3 and O5 have 2 Ge at 1.79 to 1.83 Å (120 to 128° apart) and 1 Mn at 2.35 to 2.39 Å. The shortest Mn–Ge distance is 2.99 Å, Mn–Mn 3.08 Å and Ge–Ge 3.18 Å.", "Formation energy: −1.567 eV per atom, from antiferromagnetic γ-Mn (space group I4/mmm, not its usual form), Ge (space group Fd-3m) and O₂ molecules.", "D3's coefficients for Mn aren't steady in this crystal. As its lengths go from 85% to 102%, their change moves D3's energy by 140 meV per atom, by the program s-dftd3. In our tests of HSE06+D3, crystals in which it moved by over 8 meV per atom typically came out 2% larger in volume than in r²SCAN+rVV10, and others 3% smaller. So this cell and its energy may be false.", "Magnetism: antiferromagnetic, with no net moment. Spins are opposed in all of the Mn1–Mn2 pairs at 3.08 Å and in all at 3.20 Å. The spins form (100) layers 1.1 to 1.6 Å apart, two up and two down. The moments within atomic spheres, whose radii are about 0.4 of each atom's shortest bond and so grow with it, are Mn1 ±4.05, Mn2 ±4.02 μB.", "This is the lowest state found from 86 collinear starts. On the structure relaxed from parallel spins, rougher runs with fewer k-points give the states these energies in meV per Mn, by the share of pairs that are opposed: all of Mn1–Mn2 at 3.15 Å, all of Mn1–Mn1 at 3.28 Å and 1/4 of Mn1–Mn2 at 5.07 Å, −33; this order (all of Mn1–Mn2 at 3.15 Å, all of Mn1–Mn1 at 3.28 Å and none of Mn1–Mn2 at 5.07 Å), −33; all of Mn1–Mn2 at 3.15 Å, all of Mn1–Mn1 at 3.28 Å and half of Mn1–Mn2 at 5.07 Å, −33; parallel, 0. With each relaxed and with the full k-points, this state lies 36 meV per Mn below parallel spins. The list leaves out further states, from −32 up.", "Band gap (revPBE+D3): 0.41 eV, indirect, from a point near k = (0.36, 0, 0) to Γ. The least direct gap is 0.45 eV, at Γ. Here k is in the reciprocal axes of the conventional cell."], "on_the_method": {"caveats": ["D3's coefficients for Mn aren't steady in this crystal. As its lengths go from 85% to 102%, their change moves D3's energy by 140 meV per atom, by the program s-dftd3. In our tests of HSE06+D3, crystals in which it moved by over 8 meV per atom typically came out 2% larger in volume than in r²SCAN+rVV10, and others 3% smaller. So this cell and its energy may be false.", "D3's coefficients change steeply with this crystal's size, which may have given it a false cell, energy, modulus or magnetic order."]}}, "run_times": {"this_calculation": ["The learned potential PET-OMat, first guess at the structure, which DFT may not use (80 atoms): 13 s on 4 vCPUs (AMD EPYC).", "revPBE+D3 single point, 94 runs (spin-polarised): from 13 s (80 atoms, 12 k-points, light settings) to 3.9 min (160 atoms, 8 k-points, light settings) on 16 vCPUs, summing to 81 min.", "revPBE+D3 relaxation, 4 runs (80 atoms, 24 k-points, spin-polarised): from 73 s (6 steps) to 4.6 min (5 steps) on 16 vCPUs, summing to 11 min.", "revPBE+D3 single point with band energies, 2 runs (80 atoms, 40 k-points, spin-polarised): 2.1 min (bands at 11 k-points) and 9.4 min (bands at 45 k-points) on 16 vCPUs.", "s-dftd3, D3 dispersion energies at several volumes (80 atoms): 1 s on 4 vCPUs (AMD EPYC).", "Together these used 28 vCPU-hours."]}}